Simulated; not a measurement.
{"material": "amorphous Nb₀.₆Zr₀.₄O₁.₆₇N₀.₄₂ on 4H-SiC", "family": "amorphous insulators on GaN and silicon carbide", "design": {"channel": "4H-SiC", "host": "Nb", "guest": "Zr", "share": 0.4, "nitrogen": 0.2}, "what": "one periodic stack of amorphous Nb₀.₆Zr₀.₄O₁.₆₇N₀.₄₂ and 4H-SiC(0001), with two interfaces", "formula": "Nb18Zr12C120H24N14O60Si120", "method": "Quenched from the melt with the learned potential PET-MAD, and partly relaxed in r²SCAN with the channel's inner planes held. The barriers use this stack's line-up, HSE06 edges for the channel, and dielectric-dependent PBE0 edges for the vibrating glass. The channel is two mirrored halves, whose backs are capped with hydrogen and face each other across a gap.", "check_against_measurements": {"summary": "Barriers for holes were compared with 18 photoemission values from three groups, mostly of simple oxides on GaN. A change of insulator within one group's values was 0.63 eV off, against 1.03 eV for predicting no change, but among the metal oxides alone it was hardly better than predicting no change. Barriers for electrons failed the same check (1.6 eV off, no better than no change), and oxynitrides, the interface's own dipole and the other properties are unchecked.", "properties": {"barrier for holes": {"bar": "missed, with an error in a change of 0.63 eV, where 0.5 was allowed and predicting no change gives 1.03", "least_change_taken_as_resolved": "0.65 eV"}}, "failed": {"barrier for electrons": "an error in a change of 1.63 eV, against a bar of 0.50 and 1.60 for predicting no change"}}, "known_limit": "Against 12 measured cases on GaN and SiC, ten of this method's conduction edges were within about 0.8 eV, as often high as low. MgO's was about 3 eV too low, and that of an oxide of Al and Ti 1.5 eV too high. So a change in the barrier for electrons between insulators was no better than predicting none.", "caveats": ["By our own rule, a cell is partly crystallised if its cations' strongest Bragg peak is over half a perfect crystal's. Glassy ones have 0.15 to 0.4 of it, and some lie between.", "The hybrid's gaps of these glasses can miss those of real films by about 2 eV either way. Silica's is 9.9 eV against a measured 8.9 (Afanas'ev and Stesmans, 2000), and MgO's barriers on GaN are 2.3 eV for holes and 0.1 for electrons, against a measured 1.2 and 2.8 (Supardan and colleagues, 2019)."], "quench_ps": 13.8, "partly_crystallised": false, "strongest_bragg_peak_of_the_cations": 0.332, "barriers_ev": {"electrons": -0.748, "holes": 1.439}, "r2scan_gap_at_one_k_point_ev": 1.769, "largest_force_left_ev_angstrom": 0.095, "structure_from_learned_potential": {"lattice_angstrom": [[9.228, 5.328, 0.0], [-9.228, 5.328, 0.0], [0.0, 0.0, 43.621]], "sites_fractional": [["Si", 0.0016, 0.5034, 0.6281], ["Si", 0.1674, 0.8357, 0.6284], ["Si", 0.0016, 0.0027, 0.6292], ["Si", 0.1659, 0.3361, 0.6288], ["Si", 0.3312, 0.667, 0.6294], ["Si", 0.3306, 0.1674, 0.6283], ["Si", 0.5028, 0.5048, 0.6296], ["Si", 0.6648, 0.8364, 0.6289], ["Si", 0.5035, 0.0064, 0.6286], ["Si", 0.6712, 0.3424, 0.6287], ["Si", 0.8343, 0.6696, 0.6288], ["Si", 0.8358, 0.1687, 0.6286], ["C", 0.1681, 0.6699, 0.614], ["C", 0.3349, 0.0019, 0.614], ["C", 0.1657, 0.1692, 0.6139], ["C", 0.3347, 0.5023, 0.6148], ["C", 0.4984, 0.8357, 0.6147], ["C", 0.4999, 0.3364, 0.6146], ["C", 0.6675, 0.6709, 0.6144], ["C", 0.8336, 0.0006, 0.6145], ["C", 0.6702, 0.1722, 0.6144], ["C", 0.8364, 0.5052, 0.6136], ["C", 0.0009, 0.8363, 0.6145], ["C", 0.9998, 0.3354, 0.6138], ["Si", 0.1671, 0.6674, 0.5707], ["Si", 0.3337, 0.0002, 0.5707], ["Si", 0.1664, 0.1671, 0.5708], ["Si", 0.3336, 0.5001, 0.5711], ["Si", 0.4994, 0.8335, 0.5709], ["Si", 0.4997, 0.334, 0.571], ["Si", 0.6667, 0.6675, 0.5709], ["Si", 0.8334, 0.9998, 0.5709], ["Si", 0.6674, 0.1679, 0.5709], ["Si", 0.8338, 0.5008, 0.5706], ["Si", 1.0, 0.8338, 0.5709], ["Si", 0.9997, 0.3334, 0.5707], ["C", 0.1667, 0.5, 0.5562], ["C", 0.3333, 0.8333, 0.5562], ["C", 0.1667, 1.0, 0.5562], ["C", 0.3333, 0.3333, 0.5562], ["C", 0.5, 0.6667, 0.5562], ["C", 0.5, 0.1667, 0.5562], ["C", 0.6667, 0.5, 0.5562], ["C", 0.8333, 0.8333, 0.5562], ["C", 0.6667, 1.0, 0.5562], ["C", 0.8333, 0.3333, 0.5562], ["C", 0.0, 0.6667, 0.5562], ["C", 0.0, 0.1667, 0.5562], ["Si", 0.1667, 0.5, 0.5128], ["Si", 0.3333, 0.8333, 0.5128], ["Si", 0.1667, 1.0, 0.5128], ["Si", 0.3333, 0.3333, 0.5128], ["Si", 0.5, 0.6667, 0.5128], ["Si", 0.5, 0.1667, 0.5128], ["Si", 0.6667, 0.5, 0.5128], ["Si", 0.8333, 0.8333, 0.5128], ["Si", 0.6667, 1.0, 0.5128], ["Si", 0.8333, 0.3333, 0.5128], ["Si", 0.0, 0.6667, 0.5128], ["Si", 0.0, 0.1667, 0.5128], ["C", 0.1667, 0.6667, 0.4983], ["C", 0.3333, 0.0, 0.4983], ["C", 0.1667, 0.1667, 0.4983], ["C", 0.3333, 0.5, 0.4983], ["C", 0.5, 0.8333, 0.4983], ["C", 0.5, 0.3333, 0.4983], ["C", 0.6667, 0.6667, 0.4983], ["C", 0.8333, 0.0, 0.4983], ["C", 0.6667, 0.1667, 0.4983], ["C", 0.8333, 0.5, 0.4983], ["C", 0.0, 0.8333, 0.4983], ["C", 0.0, 0.3333, 0.4983], ["Si", 0.1667, 0.6667, 0.4551], ["Si", 0.3333, 0.0, 0.4551], ["Si", 0.1667, 0.1667, 0.4551], ["Si", 0.3333, 0.5, 0.4551], ["Si", 0.5, 0.8333, 0.4551], ["Si", 0.5, 0.3333, 0.4551], ["Si", 0.6667, 0.6667, 0.4551], ["Si", 0.8333, 0.0, 0.4551], ["Si", 0.6667, 0.1667, 0.4551], ["Si", 0.8333, 0.5, 0.4551], ["Si", 0.0, 0.8333, 0.4551], ["Si", 0.0, 0.3333, 0.4551], ["C", 1.0, 0.5, 0.4408], ["C", 0.1667, 0.8333, 0.4408], ["C", 0.0, 0.0, 0.4408], ["C", 0.1667, 0.3333, 0.4408], ["C", 0.3333, 0.6667, 0.4408], ["C", 0.3333, 0.1667, 0.4408], ["C", 0.5, 0.5, 0.4408], ["C", 0.6667, 0.8333, 0.4408], ["C", 0.5, 1.0, 0.4408], ["C", 0.6667, 0.3333, 0.4408], ["C", 0.8333, 0.6667, 0.4408], ["C", 0.8333, 0.1667, 0.4408], ["Si", 1.0, 0.5, 0.3973], ["Si", 0.1667, 0.8333, 0.3973], ["Si", 0.0, 0.0, 0.3973], ["Si", 0.1667, 0.3333, 0.3973], ["Si", 0.3333, 0.6667, 0.3973], ["Si", 0.3333, 0.1667, 0.3973], ["Si", 0.5, 0.5, 0.3973], ["Si", 0.6667, 0.8333, 0.3973], ["Si", 0.5, 1.0, 0.3973], ["Si", 0.6667, 0.3333, 0.3973], ["Si", 0.8333, 0.6667, 0.3973], ["Si", 0.8333, 0.1667, 0.3973], ["C", 0.1667, 0.6667, 0.3829], ["C", 0.3333, 0.0, 0.3829], ["C", 0.1667, 0.1667, 0.3829], ["C", 0.3333, 0.5, 0.3829], ["C", 0.5, 0.8333, 0.3829], ["C", 0.5, 0.3333, 0.3829], ["C", 0.6667, 0.6667, 0.3829], ["C", 0.8333, 0.0, 0.3829], ["C", 0.6667, 0.1667, 0.3829], ["C", 0.8333, 0.5, 0.3829], ["C", 0.0, 0.8333, 0.3829], ["C", 0.0, 0.3333, 0.3829], ["H", 0.1667, 0.6667, 0.3584], ["H", 0.3333, 0.0, 0.3584], ["H", 0.1667, 0.1667, 0.3584], ["H", 0.3333, 0.5, 0.3584], ["H", 0.5, 0.8333, 0.3584], ["H", 0.5, 0.3333, 0.3584], ["H", 0.6667, 0.6667, 0.3584], ["H", 0.8333, 0.0, 0.3584], ["H", 0.6667, 0.1667, 0.3584], ["H", 0.8333, 0.5, 0.3584], ["H", 0.0, 0.8333, 0.3584], ["H", 0.0, 0.3333, 0.3584], ["Si", 0.9969, 0.5021, 0.0], ["Si", 0.1661, 0.832, 0.9984], ["Si", 0.9998, 0.9983, 0.9994], ["Si", 0.1618, 0.3291, 0.0005], ["Si", 0.332, 0.6669, 0.9999], ["Si", 0.3352, 0.1701, 0.9991], ["Si", 0.501, 0.5, 0.9997], ["Si", 0.6648, 0.8334, 0.001], ["Si", 0.4995, 0.999, 0.9992], ["Si", 0.6653, 0.3321, 0.999], ["Si", 0.8296, 0.6659, 0.0002], ["Si", 0.8334, 0.1679, 0.001], ["C", 0.1654, 0.6671, 0.0141], ["C", 0.3323, 0.0002, 0.013], ["C", 0.1663, 0.1646, 0.0143], ["C", 0.3319, 0.4982, 0.0131], ["C", 0.4981, 0.8336, 0.0147], ["C", 0.5006, 0.3339, 0.0143], ["C", 0.6649, 0.6662, 0.0151], ["C", 0.8346, 0.0011, 0.0143], ["C", 0.6653, 0.166, 0.014], ["C", 0.8298, 0.4994, 0.0145], ["C", 0.9995, 0.8319, 0.0134], ["C", 0.9987, 0.3355, 0.0146], ["Si", 0.1663, 0.667, 0.0575], ["Si", 0.333, 1.0, 0.057], ["Si", 0.1668, 0.1661, 0.0576], ["Si", 0.3333, 0.4997, 0.0572], ["Si", 0.4996, 0.8335, 0.0577], ["Si", 0.5004, 0.3336, 0.0575], ["Si", 0.6663, 0.6662, 0.0579], ["Si", 0.8338, 0.0002, 0.0577], ["Si", 0.6662, 0.1666, 0.0575], ["Si", 0.8323, 0.4997, 0.0576], ["Si", 0.0001, 0.8331, 0.0572], ["Si", 0.9998, 0.334, 0.0578], ["C", 0.1667, 0.5, 0.072], ["C", 0.3333, 0.8333, 0.072], ["C", 0.1667, 1.0, 0.072], ["C", 0.3333, 0.3333, 0.072], ["C", 0.5, 0.6667, 0.072], ["C", 0.5, 0.1667, 0.072], ["C", 0.6667, 0.5, 0.072], ["C", 0.8333, 0.8333, 0.072], ["C", 0.6667, 1.0, 0.072], ["C", 0.8333, 0.3333, 0.072], ["C", 0.0, 0.6667, 0.072], ["C", 0.0, 0.1667, 0.072], ["Si", 0.1667, 0.5, 0.1154], ["Si", 0.3333, 0.8333, 0.1154], ["Si", 0.1667, 1.0, 0.1154], ["Si", 0.3333, 0.3333, 0.1154], ["Si", 0.5, 0.6667, 0.1154], ["Si", 0.5, 0.1667, 0.1154], ["Si", 0.6667, 0.5, 0.1154], ["Si", 0.8333, 0.8333, 0.1154], ["Si", 0.6667, 1.0, 0.1154], ["Si", 0.8333, 0.3333, 0.1154], ["Si", 0.0, 0.6667, 0.1154], ["Si", 0.0, 0.1667, 0.1154], ["C", 0.1667, 0.6667, 0.1299], ["C", 0.3333, 0.0, 0.1299], ["C", 0.1667, 0.1667, 0.1299], ["C", 0.3333, 0.5, 0.1299], ["C", 0.5, 0.8333, 0.1299], ["C", 0.5, 0.3333, 0.1299], ["C", 0.6667, 0.6667, 0.1299], ["C", 0.8333, 0.0, 0.1299], ["C", 0.6667, 0.1667, 0.1299], ["C", 0.8333, 0.5, 0.1299], ["C", 0.0, 0.8333, 0.1299], ["C", 0.0, 0.3333, 0.1299], ["Si", 0.1667, 0.6667, 0.1732], ["Si", 0.3333, 0.0, 0.1732], ["Si", 0.1667, 0.1667, 0.1732], ["Si", 0.3333, 0.5, 0.1732], ["Si", 0.5, 0.8333, 0.1732], ["Si", 0.5, 0.3333, 0.1732], ["Si", 0.6667, 0.6667, 0.1732], ["Si", 0.8333, 0.0, 0.1732], ["Si", 0.6667, 0.1667, 0.1732], ["Si", 0.8333, 0.5, 0.1732], ["Si", 0.0, 0.8333, 0.1732], ["Si", 0.0, 0.3333, 0.1732], ["C", 1.0, 0.5, 0.1875], ["C", 0.1667, 0.8333, 0.1875], ["C", 0.0, 0.0, 0.1875], ["C", 0.1667, 0.3333, 0.1875], ["C", 0.3333, 0.6667, 0.1875], ["C", 0.3333, 0.1667, 0.1875], ["C", 0.5, 0.5, 0.1875], ["C", 0.6667, 0.8333, 0.1875], ["C", 0.5, 1.0, 0.1875], ["C", 0.6667, 0.3333, 0.1875], ["C", 0.8333, 0.6667, 0.1875], ["C", 0.8333, 0.1667, 0.1875], ["Si", 1.0, 0.5, 0.2309], ["Si", 0.1667, 0.8333, 0.2309], ["Si", 0.0, 0.0, 0.2309], ["Si", 0.1667, 0.3333, 0.2309], ["Si", 0.3333, 0.6667, 0.2309], ["Si", 0.3333, 0.1667, 0.2309], ["Si", 0.5, 0.5, 0.2309], ["Si", 0.6667, 0.8333, 0.2309], ["Si", 0.5, 1.0, 0.2309], ["Si", 0.6667, 0.3333, 0.2309], ["Si", 0.8333, 0.6667, 0.2309], ["Si", 0.8333, 0.1667, 0.2309], ["C", 0.1667, 0.6667, 0.2453], ["C", 0.3333, 0.0, 0.2453], ["C", 0.1667, 0.1667, 0.2453], ["C", 0.3333, 0.5, 0.2453], ["C", 0.5, 0.8333, 0.2453], ["C", 0.5, 0.3333, 0.2453], ["C", 0.6667, 0.6667, 0.2453], ["C", 0.8333, 0.0, 0.2453], ["C", 0.6667, 0.1667, 0.2453], ["C", 0.8333, 0.5, 0.2453], ["C", 0.0, 0.8333, 0.2453], ["C", 0.0, 0.3333, 0.2453], ["H", 0.1667, 0.6667, 0.2699], ["H", 0.3333, 0.0, 0.2699], ["H", 0.1667, 0.1667, 0.2699], ["H", 0.3333, 0.5, 0.2699], ["H", 0.5, 0.8333, 0.2699], ["H", 0.5, 0.3333, 0.2699], ["H", 0.6667, 0.6667, 0.2699], ["H", 0.8333, 0.0, 0.2699], ["H", 0.6667, 0.1667, 0.2699], ["H", 0.8333, 0.5, 0.2699], ["H", 0.0, 0.8333, 0.2699], ["H", 0.0, 0.3333, 0.2699], ["O", 0.4607, 0.1978, 0.7737], ["Zr", 0.2344, 0.1444, 0.7616], ["Zr", 0.3268, 0.7979, 0.9287], ["O", 0.2034, 0.6331, 0.8984], ["Nb", 0.6564, 0.9919, 0.6978], ["Nb", 0.2674, 0.7832, 0.8048], ["N", 0.6602, 0.8172, 0.9623], ["Nb", 0.733, 0.3785, 0.8308], ["O", 0.1693, 0.8319, 0.9601], ["O", 0.1123, 0.6354, 0.7242], ["O", 0.1016, 0.1008, 0.9098], ["Nb", 0.4882, 0.0632, 0.7548], ["N", 0.656, 0.498, 0.91], ["O", 0.8359, 0.1689, 0.9631], ["O", 0.0452, 0.893, 0.8765], ["O", 0.8392, 0.1521, 0.6662], ["O", 0.8285, 0.8157, 0.909], ["O", 0.3024, 0.1177, 0.8579], ["O", 0.3036, 0.5261, 0.7196], ["N", 0.6705, 0.3636, 0.6675], ["Zr", 0.8404, 0.3239, 0.7528], ["O", 0.5152, 0.4993, 0.9616], ["O", 0.7888, 0.0061, 0.8443], ["O", 0.8249, 0.4998, 0.7284], ["O", 0.7024, 0.144, 0.7764], ["N", 0.1444, 0.3312, 0.6682], ["O", 0.5232, 0.0267, 0.6665], ["O", 0.2464, 0.859, 0.8428], ["O", 0.3703, 0.3468, 0.9013], ["Nb", 0.6635, 0.6881, 0.9359], ["O", 0.6487, 0.164, 0.7216], ["O", 0.6686, 0.6724, 0.7183], ["Nb", 0.1302, 0.9814, 0.8338], ["N", 0.0093, 0.8496, 0.7244], ["O", 0.8217, 0.6636, 0.9622], ["O", 0.3243, 0.6539, 0.6672], ["O", 0.1498, 0.1485, 0.7189], ["N", 0.0838, 0.3307, 0.9057], ["Nb", 0.8771, 0.7108, 0.8676], ["O", 0.3532, 0.1926, 0.9616], ["Zr", 0.4995, 0.1977, 0.6911], ["O", 0.8026, 0.0667, 0.9102], ["N", 0.8443, 0.3557, 0.9074], ["O", 0.2506, 0.3118, 0.7853], ["O", 0.8246, 0.6611, 0.6661], ["O", 0.0178, 0.5119, 0.6651], ["O", 0.0035, 0.9974, 0.9614], ["O", 0.8917, 0.5266, 0.8557], ["O", 0.5037, 0.9978, 0.9613], ["O", 0.0042, 0.0297, 0.7704], ["Nb", 0.1656, 0.4057, 0.8073], ["O", 0.1628, 0.8432, 0.6662], ["O", 0.5119, 0.8908, 0.848], ["Zr", 0.4214, 0.019, 0.87], ["O", 0.8267, 0.0055, 0.7189], ["O", 0.7929, 0.4198, 0.7911], ["Nb", 0.4945, 0.3223, 0.9302], ["N", 0.4402, 0.9153, 0.7861], ["Zr", 0.6762, 0.895, 0.8794], ["Nb", 0.0147, 0.1903, 0.6947], ["O", 0.2673, 0.9301, 0.9068], ["Nb", 0.8406, 0.8807, 0.7542], ["O", 0.5187, 0.5261, 0.6674], ["Nb", 0.8338, 0.4904, 0.9327], ["Zr", 0.1818, 0.2602, 0.8719], ["O", 0.8395, 0.7125, 0.7701], ["O", 0.3287, 0.6767, 0.963], ["Nb", 0.1704, 0.9854, 0.6944], ["O", 0.6325, 0.1778, 0.8403], ["N", 0.5185, 0.856, 0.7211], ["Nb", 0.9996, 0.1742, 0.9332], ["O", 0.6041, 0.4355, 0.8401], ["O", 0.5315, 0.6805, 0.9027], ["O", 0.0123, 0.0105, 0.6672], ["O", 0.9794, 0.5073, 0.9629], ["O", 0.2772, 0.6099, 0.8067], ["N", 0.0682, 0.377, 0.8476], ["O", 0.963, 0.6709, 0.9085], ["Zr", 0.67, 0.1397, 0.9301], ["O", 0.6444, 0.8416, 0.6669], ["Zr", 0.6551, 0.9941, 0.8115], ["Zr", 0.5173, 0.5163, 0.8722], ["O", 0.079, 0.1235, 0.8358], ["Nb", 0.9784, 0.69, 0.7458], ["Zr", 0.4877, 0.6617, 0.6997], ["O", 0.3361, 0.4319, 0.8472], ["Zr", 0.0631, 0.8928, 0.9245], ["O", 0.7052, 0.8788, 0.7817], ["O", 0.7009, 0.7135, 0.8583], ["O", 0.2092, 0.9949, 0.7947], ["O", 0.1335, 0.3007, 0.9638], ["O", 0.524, 0.187, 0.9056], ["O", 0.5222, 0.9426, 0.9043], ["Nb", 0.1393, 0.5121, 0.6987], ["O", 0.9521, 0.7866, 0.8289], ["N", 0.6655, 0.3266, 0.9587], ["N", 0.3296, 0.0349, 0.7256], ["N", 0.3154, 0.1436, 0.6672], ["Nb", 0.6938, 0.5199, 0.6968], ["O", 0.1036, 0.7168, 0.7811], ["Nb", 0.0391, 0.4603, 0.8835], ["N", 0.9889, 0.3271, 0.7194], ["O", 0.0123, 0.3664, 0.7823], ["O", 0.5301, 0.3666, 0.7167]]}, "structure_after_r2scan": {"lattice_angstrom": [[9.228, 5.328, 0.0], [-9.228, 5.328, 0.0], [0.0, 0.0, 43.621]], "sites_fractional": [["Si", 0.002, 0.5022, 0.628], ["Si", 0.1672, 0.834, 0.6277], ["Si", 0.0016, 0.0008, 0.6287], ["Si", 0.1658, 0.3347, 0.6287], ["Si", 0.3312, 0.6655, 0.6291], ["Si", 0.3311, 0.1658, 0.6279], ["Si", 0.5033, 0.504, 0.6293], ["Si", 0.6646, 0.835, 0.6284], ["Si", 0.5034, 0.0049, 0.6282], ["Si", 0.6718, 0.3411, 0.6284], ["Si", 0.8343, 0.6684, 0.6284], ["Si", 0.8359, 0.1673, 0.6283], ["C", 0.1683, 0.6685, 0.6139], ["C", 0.335, 0.0006, 0.6138], ["C", 0.1661, 0.1682, 0.6139], ["C", 0.3348, 0.5009, 0.6148], ["C", 0.4982, 0.8345, 0.6146], ["C", 0.5003, 0.3353, 0.6146], ["C", 0.6679, 0.6699, 0.6142], ["C", 0.8337, 0.9993, 0.6144], ["C", 0.6703, 0.171, 0.6144], ["C", 0.8369, 0.5041, 0.6135], ["C", 0.0008, 0.8348, 0.6141], ["C", 0.9999, 0.3344, 0.6137], ["Si", 0.1671, 0.6671, 0.5706], ["Si", 0.3337, 0.9999, 0.5706], ["Si", 0.1665, 0.1671, 0.5707], ["Si", 0.3336, 0.4998, 0.571], ["Si", 0.4991, 0.8332, 0.5709], ["Si", 0.4998, 0.3338, 0.571], ["Si", 0.6668, 0.6673, 0.5708], ["Si", 0.8335, 0.9995, 0.5708], ["Si", 0.6676, 0.1678, 0.5708], ["Si", 0.834, 0.5005, 0.5705], ["Si", 0.9998, 0.8334, 0.5707], ["Si", 0.9997, 0.3332, 0.5706], ["C", 0.1667, 0.5, 0.5562], ["C", 0.3333, 0.8333, 0.5562], ["C", 0.1667, 1.0, 0.5562], ["C", 0.3333, 0.3333, 0.5562], ["C", 0.5, 0.6667, 0.5562], ["C", 0.5, 0.1667, 0.5562], ["C", 0.6667, 0.5, 0.5562], ["C", 0.8333, 0.8333, 0.5562], ["C", 0.6667, 1.0, 0.5562], ["C", 0.8333, 0.3333, 0.5562], ["C", 0.0, 0.6667, 0.5562], ["C", 0.0, 0.1667, 0.5562], ["Si", 0.1667, 0.5, 0.5128], ["Si", 0.3333, 0.8333, 0.5128], ["Si", 0.1667, 1.0, 0.5128], ["Si", 0.3333, 0.3333, 0.5128], ["Si", 0.5, 0.6667, 0.5128], ["Si", 0.5, 0.1667, 0.5128], ["Si", 0.6667, 0.5, 0.5128], ["Si", 0.8333, 0.8333, 0.5128], ["Si", 0.6667, 1.0, 0.5128], ["Si", 0.8333, 0.3333, 0.5128], ["Si", 0.0, 0.6667, 0.5128], ["Si", 0.0, 0.1667, 0.5128], ["C", 0.1667, 0.6667, 0.4983], ["C", 0.3333, 0.0, 0.4983], ["C", 0.1667, 0.1667, 0.4983], ["C", 0.3333, 0.5, 0.4983], ["C", 0.5, 0.8333, 0.4983], ["C", 0.5, 0.3333, 0.4983], ["C", 0.6667, 0.6667, 0.4983], ["C", 0.8333, 0.0, 0.4983], ["C", 0.6667, 0.1667, 0.4983], ["C", 0.8333, 0.5, 0.4983], ["C", 0.0, 0.8333, 0.4983], ["C", 0.0, 0.3333, 0.4983], ["Si", 0.1667, 0.6667, 0.4551], ["Si", 0.3333, 0.0, 0.4551], ["Si", 0.1667, 0.1667, 0.4551], ["Si", 0.3333, 0.5, 0.4551], ["Si", 0.5, 0.8333, 0.4551], ["Si", 0.5, 0.3333, 0.4551], ["Si", 0.6667, 0.6667, 0.4551], ["Si", 0.8333, 0.0, 0.4551], ["Si", 0.6667, 0.1667, 0.4551], ["Si", 0.8333, 0.5, 0.4551], ["Si", 0.0, 0.8333, 0.4551], ["Si", 0.0, 0.3333, 0.4551], ["C", 1.0, 0.5, 0.4408], ["C", 0.1667, 0.8333, 0.4408], ["C", 0.0, 0.0, 0.4408], ["C", 0.1667, 0.3333, 0.4408], ["C", 0.3333, 0.6667, 0.4408], ["C", 0.3333, 0.1667, 0.4408], ["C", 0.5, 0.5, 0.4408], ["C", 0.6667, 0.8333, 0.4408], ["C", 0.5, 1.0, 0.4408], ["C", 0.6667, 0.3333, 0.4408], ["C", 0.8333, 0.6667, 0.4408], ["C", 0.8333, 0.1667, 0.4408], ["Si", 1.0, 0.5, 0.3973], ["Si", 0.1667, 0.8333, 0.3973], ["Si", 0.0, 0.0, 0.3973], ["Si", 0.1667, 0.3333, 0.3973], ["Si", 0.3333, 0.6667, 0.3973], ["Si", 0.3333, 0.1667, 0.3973], ["Si", 0.5, 0.5, 0.3973], ["Si", 0.6667, 0.8333, 0.3973], ["Si", 0.5, 1.0, 0.3973], ["Si", 0.6667, 0.3333, 0.3973], ["Si", 0.8333, 0.6667, 0.3973], ["Si", 0.8333, 0.1667, 0.3973], ["C", 0.1667, 0.6667, 0.3829], ["C", 0.3333, 0.0, 0.3829], ["C", 0.1667, 0.1667, 0.3829], ["C", 0.3333, 0.5, 0.3829], ["C", 0.5, 0.8333, 0.3829], ["C", 0.5, 0.3333, 0.3829], ["C", 0.6667, 0.6667, 0.3829], ["C", 0.8333, 0.0, 0.3829], ["C", 0.6667, 0.1667, 0.3829], ["C", 0.8333, 0.5, 0.3829], ["C", 0.0, 0.8333, 0.3829], ["C", 0.0, 0.3333, 0.3829], ["H", 0.1667, 0.6667, 0.3584], ["H", 0.3333, 0.0, 0.3584], ["H", 0.1667, 0.1667, 0.3584], ["H", 0.3333, 0.5, 0.3584], ["H", 0.5, 0.8333, 0.3584], ["H", 0.5, 0.3333, 0.3584], ["H", 0.6667, 0.6667, 0.3584], ["H", 0.8333, 0.0, 0.3584], ["H", 0.6667, 0.1667, 0.3584], ["H", 0.8333, 0.5, 0.3584], ["H", 0.0, 0.8333, 0.3584], ["H", 0.0, 0.3333, 0.3584], ["Si", 0.9968, 0.5001, 0.0001], ["Si", 0.166, 0.83, 0.9987], ["Si", 0.9995, 0.9966, 0.9997], ["Si", 0.1606, 0.3268, 0.0003], ["Si", 0.3311, 0.6646, 0.9999], ["Si", 0.3346, 0.1682, 0.9993], ["Si", 0.5, 0.4973, 0.9998], ["Si", 0.664, 0.8312, 0.0007], ["Si", 0.4989, 0.9965, 0.9993], ["Si", 0.6649, 0.3297, 0.9992], ["Si", 0.8298, 0.6644, 0.0002], ["Si", 0.833, 0.1654, 0.001], ["C", 0.165, 0.665, 0.0142], ["C", 0.3323, 0.9987, 0.0129], ["C", 0.1662, 0.1633, 0.0142], ["C", 0.331, 0.4961, 0.0129], ["C", 0.4976, 0.8314, 0.0146], ["C", 0.5002, 0.332, 0.0143], ["C", 0.6645, 0.6643, 0.0149], ["C", 0.8338, 0.9988, 0.0142], ["C", 0.6651, 0.1638, 0.0139], ["C", 0.8297, 0.4978, 0.0144], ["C", 0.9994, 0.8304, 0.0134], ["C", 0.9981, 0.3335, 0.0145], ["Si", 0.1662, 0.6666, 0.0575], ["Si", 0.333, 0.9996, 0.057], ["Si", 0.1667, 0.1658, 0.0575], ["Si", 0.333, 0.4992, 0.0572], ["Si", 0.4995, 0.8331, 0.0577], ["Si", 0.5003, 0.3333, 0.0576], ["Si", 0.6661, 0.6658, 0.0579], ["Si", 0.8335, 0.9997, 0.0576], ["Si", 0.6662, 0.1662, 0.0575], ["Si", 0.8322, 0.4994, 0.0576], ["Si", 0.0001, 0.8328, 0.0573], ["Si", 0.9996, 0.3336, 0.0578], ["C", 0.1667, 0.5, 0.072], ["C", 0.3333, 0.8333, 0.072], ["C", 0.1667, 1.0, 0.072], ["C", 0.3333, 0.3333, 0.072], ["C", 0.5, 0.6667, 0.072], ["C", 0.5, 0.1667, 0.072], ["C", 0.6667, 0.5, 0.072], ["C", 0.8333, 0.8333, 0.072], ["C", 0.6667, 1.0, 0.072], ["C", 0.8333, 0.3333, 0.072], ["C", 0.0, 0.6667, 0.072], ["C", 0.0, 0.1667, 0.072], ["Si", 0.1667, 0.5, 0.1154], ["Si", 0.3333, 0.8333, 0.1154], ["Si", 0.1667, 1.0, 0.1154], ["Si", 0.3333, 0.3333, 0.1154], ["Si", 0.5, 0.6667, 0.1154], ["Si", 0.5, 0.1667, 0.1154], ["Si", 0.6667, 0.5, 0.1154], ["Si", 0.8333, 0.8333, 0.1154], ["Si", 0.6667, 1.0, 0.1154], ["Si", 0.8333, 0.3333, 0.1154], ["Si", 0.0, 0.6667, 0.1154], ["Si", 0.0, 0.1667, 0.1154], ["C", 0.1667, 0.6667, 0.1299], ["C", 0.3333, 0.0, 0.1299], ["C", 0.1667, 0.1667, 0.1299], ["C", 0.3333, 0.5, 0.1299], ["C", 0.5, 0.8333, 0.1299], ["C", 0.5, 0.3333, 0.1299], ["C", 0.6667, 0.6667, 0.1299], ["C", 0.8333, 0.0, 0.1299], ["C", 0.6667, 0.1667, 0.1299], ["C", 0.8333, 0.5, 0.1299], ["C", 0.0, 0.8333, 0.1299], ["C", 0.0, 0.3333, 0.1299], ["Si", 0.1667, 0.6667, 0.1732], ["Si", 0.3333, 0.0, 0.1732], ["Si", 0.1667, 0.1667, 0.1732], ["Si", 0.3333, 0.5, 0.1732], ["Si", 0.5, 0.8333, 0.1732], ["Si", 0.5, 0.3333, 0.1732], ["Si", 0.6667, 0.6667, 0.1732], ["Si", 0.8333, 0.0, 0.1732], ["Si", 0.6667, 0.1667, 0.1732], ["Si", 0.8333, 0.5, 0.1732], ["Si", 0.0, 0.8333, 0.1732], ["Si", 0.0, 0.3333, 0.1732], ["C", 1.0, 0.5, 0.1875], ["C", 0.1667, 0.8333, 0.1875], ["C", 0.0, 0.0, 0.1875], ["C", 0.1667, 0.3333, 0.1875], ["C", 0.3333, 0.6667, 0.1875], ["C", 0.3333, 0.1667, 0.1875], ["C", 0.5, 0.5, 0.1875], ["C", 0.6667, 0.8333, 0.1875], ["C", 0.5, 1.0, 0.1875], ["C", 0.6667, 0.3333, 0.1875], ["C", 0.8333, 0.6667, 0.1875], ["C", 0.8333, 0.1667, 0.1875], ["Si", 1.0, 0.5, 0.2309], ["Si", 0.1667, 0.8333, 0.2309], ["Si", 0.0, 0.0, 0.2309], ["Si", 0.1667, 0.3333, 0.2309], ["Si", 0.3333, 0.6667, 0.2309], ["Si", 0.3333, 0.1667, 0.2309], ["Si", 0.5, 0.5, 0.2309], ["Si", 0.6667, 0.8333, 0.2309], ["Si", 0.5, 1.0, 0.2309], ["Si", 0.6667, 0.3333, 0.2309], ["Si", 0.8333, 0.6667, 0.2309], ["Si", 0.8333, 0.1667, 0.2309], ["C", 0.1667, 0.6667, 0.2453], ["C", 0.3333, 0.0, 0.2453], ["C", 0.1667, 0.1667, 0.2453], ["C", 0.3333, 0.5, 0.2453], ["C", 0.5, 0.8333, 0.2453], ["C", 0.5, 0.3333, 0.2453], ["C", 0.6667, 0.6667, 0.2453], ["C", 0.8333, 0.0, 0.2453], ["C", 0.6667, 0.1667, 0.2453], ["C", 0.8333, 0.5, 0.2453], ["C", 0.0, 0.8333, 0.2453], ["C", 0.0, 0.3333, 0.2453], ["H", 0.1667, 0.6667, 0.2699], ["H", 0.3333, 0.0, 0.2699], ["H", 0.1667, 0.1667, 0.2699], ["H", 0.3333, 0.5, 0.2699], ["H", 0.5, 0.8333, 0.2699], ["H", 0.5, 0.3333, 0.2699], ["H", 0.6667, 0.6667, 0.2699], ["H", 0.8333, 0.0, 0.2699], ["H", 0.6667, 0.1667, 0.2699], ["H", 0.8333, 0.5, 0.2699], ["H", 0.0, 0.8333, 0.2699], ["H", 0.0, 0.3333, 0.2699], ["O", 0.4516, 0.1894, 0.774], ["Zr", 0.2247, 0.1349, 0.7614], ["Zr", 0.3248, 0.7918, 0.9288], ["O", 0.2019, 0.6274, 0.8984], ["Nb", 0.6549, 0.9889, 0.697], ["Nb", 0.2755, 0.7732, 0.8062], ["N", 0.6598, 0.8147, 0.9619], ["Nb", 0.7291, 0.3698, 0.8318], ["O", 0.1688, 0.8277, 0.9604], ["O", 0.1101, 0.6256, 0.7246], ["O", 0.0966, 0.0893, 0.9099], ["Nb", 0.4846, 0.06, 0.7545], ["N", 0.6569, 0.4922, 0.9097], ["O", 0.8342, 0.1627, 0.9628], ["O", 0.041, 0.8795, 0.8771], ["O", 0.8383, 0.1496, 0.666], ["O", 0.8242, 0.8083, 0.9086], ["O", 0.2953, 0.11, 0.8588], ["O", 0.3056, 0.5211, 0.7188], ["N", 0.6744, 0.363, 0.6676], ["Zr", 0.8426, 0.32, 0.7534], ["O", 0.5146, 0.4955, 0.9616], ["O", 0.7837, 0.9983, 0.8437], ["O", 0.826, 0.4959, 0.729], ["O", 0.6998, 0.1376, 0.7762], ["N", 0.1432, 0.3258, 0.6681], ["O", 0.5222, 0.0254, 0.6662], ["O", 0.2467, 0.8575, 0.8426], ["O", 0.3695, 0.3389, 0.9015], ["Nb", 0.6605, 0.6834, 0.9362], ["O", 0.6445, 0.1596, 0.7213], ["O", 0.6757, 0.6765, 0.7184], ["Nb", 0.1209, 0.9648, 0.8341], ["N", 0.0118, 0.8389, 0.7237], ["O", 0.8221, 0.6618, 0.9621], ["O", 0.3234, 0.6499, 0.667], ["O", 0.1471, 0.1416, 0.7182], ["N", 0.0852, 0.32, 0.905], ["Nb", 0.8704, 0.6989, 0.8689], ["O", 0.3519, 0.189, 0.9616], ["Zr", 0.5022, 0.1999, 0.6909], ["O", 0.7998, 0.0599, 0.9097], ["N", 0.8428, 0.3487, 0.9077], ["O", 0.2408, 0.2986, 0.7859], ["O", 0.8261, 0.6598, 0.6658], ["O", 0.0173, 0.5081, 0.6651], ["O", 0.0018, 0.9943, 0.9615], ["O", 0.8856, 0.5184, 0.8571], ["O", 0.5038, 0.9937, 0.9613], ["O", 0.9928, 0.0167, 0.7678], ["Nb", 0.1653, 0.3997, 0.8081], ["O", 0.1621, 0.8404, 0.6655], ["O", 0.5048, 0.8765, 0.8465], ["Zr", 0.4187, 0.0155, 0.8696], ["O", 0.8246, 0.9986, 0.7174], ["O", 0.7905, 0.411, 0.7924], ["Nb", 0.4946, 0.3177, 0.9307], ["N", 0.4364, 0.9084, 0.7851], ["Zr", 0.6732, 0.8878, 0.8789], ["Nb", 0.0121, 0.1851, 0.6946], ["O", 0.2645, 0.9233, 0.9071], ["Nb", 0.8285, 0.8634, 0.7525], ["O", 0.52, 0.5234, 0.6671], ["Nb", 0.8321, 0.4828, 0.9334], ["Zr", 0.1814, 0.2442, 0.8721], ["O", 0.8396, 0.7043, 0.7699], ["O", 0.3286, 0.6723, 0.9628], ["Nb", 0.1709, 0.9828, 0.6932], ["O", 0.6218, 0.1679, 0.8413], ["N", 0.5174, 0.8506, 0.72], ["Nb", 0.9975, 0.1671, 0.9336], ["O", 0.6026, 0.4308, 0.8404], ["O", 0.5281, 0.6725, 0.9027], ["O", 0.0123, 0.0065, 0.6668], ["O", 0.9806, 0.5044, 0.9629], ["O", 0.2884, 0.6012, 0.8062], ["N", 0.061, 0.3734, 0.847], ["O", 0.9616, 0.6643, 0.9094], ["Zr", 0.6669, 0.131, 0.93], ["O", 0.6439, 0.8382, 0.6664], ["Zr", 0.6502, 0.9833, 0.8104], ["Zr", 0.5119, 0.5086, 0.8721], ["O", 0.0707, 0.1079, 0.8368], ["Nb", 0.9847, 0.687, 0.7471], ["Zr", 0.4895, 0.6578, 0.699], ["O", 0.3298, 0.418, 0.8471], ["Zr", 0.0621, 0.8855, 0.9251], ["O", 0.6974, 0.8676, 0.7804], ["O", 0.6964, 0.7057, 0.8583], ["O", 0.1953, 0.9876, 0.7947], ["O", 0.1317, 0.2965, 0.9636], ["O", 0.521, 0.1811, 0.9063], ["O", 0.5196, 0.9366, 0.9034], ["Nb", 0.1403, 0.507, 0.6982], ["O", 0.945, 0.7727, 0.8295], ["N", 0.6645, 0.3226, 0.9588], ["N", 0.3295, 0.0288, 0.7247], ["N", 0.3162, 0.141, 0.667], ["Nb", 0.7028, 0.5201, 0.6969], ["O", 0.1151, 0.7127, 0.7822], ["Nb", 0.0385, 0.4514, 0.8842], ["N", 0.9876, 0.3215, 0.7192], ["O", 0.0155, 0.3673, 0.7822], ["O", 0.5335, 0.369, 0.7161]]}, "definitions": "The barrier for holes is the channel's valence edge less the insulator's, and that for electrons is the insulator's conduction edge less the channel's. By our own rule, the glass's valence edge passes over one filled level for every 20 anions, which in oxides usually puts it 0.2 to 0.7 eV under the highest, and with nitrogen can put it further. Its conduction edge passes over up to as many empty levels that are spread over fewer than ten atoms.", "run_times": ["r²SCAN and HSE06 on the channel's crystal (8 atoms): 8 s on 16 vCPUs (Intel Xeon).", "melt, quench and vibrations of the glass with PET-MAD, 6 runs (102 atoms): 4,141 to 4,294 s each on 4 vCPUs (AMD EPYC).", "r²SCAN relaxation of the glass in the DFT code, 6 runs (102 atoms): 240 to 1,020 s each on 16 vCPUs (Intel Xeon).", "levels of the glass in the DFT code, once with HSE06 and twice with dielectric-dependent PBE0, 6 runs (102 atoms): 253 to 1,214 s each on 16 vCPUs (AMD EPYC, Intel Xeon).", "melt and quench of the insulator on the channel with PET-MAD, 10 runs (272 atoms): 1,066 to 2,393 s each on 16 vCPUs (AMD EPYC, Intel Xeon).", "r²SCAN relaxation of the stack in the DFT code, 10 runs (368 atoms): 177 to 637 s each on 16 vCPUs (AMD EPYC, Intel Xeon)."]}